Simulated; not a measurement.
{"formula": "K3Tb(PO4)2", "space_group": "P2_1/m", "property": "orbital make-up of the electronic states", "method": {"name": "r²SCAN, with Löwdin's projections of the states", "program": "our DFT code", "known_error": "In our tests on 61 crystals, our DFT code and VASP agreed within 0.05 eV on a centre and 1 point on a share nine times in ten, but another choice of orbitals often changes a share by 10 to 60% of itself, and typically moves a centre by 0.1 eV, or by 0.3 for an early metal's d and 0.7 for a metal's p."}, "notes": ["Our DFT code projects the states on free atoms' orbitals, made orthogonal by Löwdin's method, and our own script averages over energy, so counts and shares are approximate.", "A shell's centre is the mean energy of the middle 80% of its filled states, over all its element's atoms, and its marks are the means around their 10% and 90% points. Its count includes its share of the bonds, so a formally empty shell has one too.", "What a shell has below the lowest energy that is counted, as in the 2s bands of N, O and F, is left out, so its count can be short.", "Energies are from the valence-band top, and states are counted down to −12 eV, or −17 for K 3p. A shell may have gaps between its marks, so its centre is a mean and needn't be a level. Weight in a distant band can pull a mark far out, and the centre too.", "The shares of the highest filled and the lowest empty state are means over any states that are degenerate with them. Those within 0.3 eV can differ, since a flatter band nearby can outweigh that state.", "The d shell of Tb is wide enough to take in part of the neighbours' states, so its weight in the filled states can be too high.", "The remaining notes are on the crystal's structure and ground state.", "Tb is calculated as trivalent, with its 4f electrons held in the core, so their moment and levels are left out. Its PAW file is pslibrary's, regenerated with an added f projector that was set by agreement with VASP.", "Tb's filled 4f level can really lie above the anions' bands, and narrow the gap greatly.", "The gap in r²SCAN is usually too narrow, unless a real 4f level lies inside it."], "caution": "Some of these results are doubtful; see the notes after them.", "values": {"filled_shells": {"K 3p": {"electrons_per_atom": 6.0, "centre_eV": -11.43, "lower_mark_eV": -11.7, "upper_mark_eV": -11.2}, "Tb 5d": {"electrons_per_atom": 1.2, "centre_eV": -3.41, "lower_mark_eV": -6.3, "upper_mark_eV": -0.9}, "P 3p": {"electrons_per_atom": 1.1, "centre_eV": -4.76, "lower_mark_eV": -5.2, "upper_mark_eV": -3.1}, "O 2p": {"electrons_per_atom": 5.1, "centre_eV": -2.41, "lower_mark_eV": -5.5, "upper_mark_eV": -0.4}}, "shares_within_0.3_eV_of_the_valence_band_top_percent": {"O 2p": 98, "the rest": 1}, "shares_within_0.3_eV_of_the_conduction_band_bottom_percent": {"Tb 5d": 49, "O 2p": 3, "P 3p": 3, "the rest": 44}, "shares_of_the_highest_filled_state_percent": {"O 2p": 99, "the rest": 1}, "shares_of_the_lowest_empty_state_percent": {"Tb 5d": 30, "P 3p": 2, "O 2p": 1, "the rest": 66}}, "structure": {"cell": {"a": 7.377, "b": 5.62, "c": 9.381, "beta": 90.78}, "sites": [["K", "2e", 0.0052, 0.25, 0.1906], ["K", "2e", 0.2983, 0.25, 0.9185], ["K", "2e", 0.8649, 0.25, 0.5898], ["Tb", "2e", 0.5064, 0.25, 0.2899], ["P", "2e", 0.3133, 0.25, 0.5732], ["P", "2e", 0.73, 0.25, 0.9108], ["O", "2e", 0.2177, 0.25, 0.4252], ["O", "2e", 0.5175, 0.25, 0.5431], ["O", "2e", 0.6723, 0.25, 0.0687], ["O", "2e", 0.9359, 0.25, 0.8978], ["O", "4f", 0.2602, 0.026, 0.6587], ["O", "4f", 0.3489, 0.5262, 0.1641]], "relaxed_in": "r²SCAN", "starting_structure": "a measured one from the Crystallography Open Database"}, "ground_state": {"method": "r²SCAN", "program": "our DFT code", "energy_above_hull_meV_per_atom": 0, "magnetic_order_without_4f_moments": "none"}, "notes_on_the_results": {"notes": ["The highest energy at which K 3p holds most of the states is −11.12 eV, and the next band begins 3.50 eV above that.", "The rest of the states lies in shells that aren't named, such as most elements' outer s, or in no orbital, as between the atoms. At the conduction-band bottom it is so large that the named shells are a poor description. Most metals' empty p shells aren't projected on, so their neighbours' counts and shares take in part of that weight."]}, "run_times": {"this_property": ["Our DFT code, r²SCAN single point with density of states (28 atoms, 60 k-points, 480-point k-mesh for the density of states): 51 s on 16 vCPUs (AMD EPYC)."]}}